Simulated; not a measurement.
{"formula": "ZnSnO3", "space_group": "R-3", "property": "electric field gradients and quadrupole couplings", "method": {"name": "r²SCAN", "program": "dft", "known_error": "In our tests on 74 crystals, 83 quadrupole couplings of various elements lay typically 10% from the measured ones, and within 25% four times in five, though small ones can be far off."}, "notes": ["The gradients are for atoms at rest. Vzz is the tensor's principal value of largest size. A coupling is the size of eQVzz/h, for the isotope's tabulated quadrupole moment Q (Stone, IAEA, INDC(NDS)-0833, 2021).", "Spin–orbit coupling is left out, which can move the gradients at and beside Sn. In our tests it moved some heavy elements' by next to nothing, and Bi's in Bi₂Se₃ by over half.", "The remaining notes are on the crystal's structure and ground state.", "A real form can lie above another if it is made at high pressure or temperature. DFT can also misrank two forms, as r²SCAN puts rutile above anatase, and hcp Co above bcc.", "The gap of an oxide of Zn, Cd, In or tetravalent Sn in r²SCAN is often half the real one."], "caution": "The crystal's structure or ground state is in some doubt; see the notes after the results.", "values": {"sites": {"Zn": {"Vzz_1e21_V_per_m2": 3.57, "asymmetry": 0.0, "Vzz_axis": "along c", "isotope": "67Zn", "quadrupole_coupling_size_MHz": 10.5, "highest_NQR_line_MHz": 3.16}, "Sn": {"Vzz_1e21_V_per_m2": 4.83, "asymmetry": 0.0}, "O": {"Vzz_1e21_V_per_m2": -6.15, "asymmetry": 0.4, "isotope": "17O", "quadrupole_coupling_size_MHz": 3.81, "highest_NQR_line_MHz": 1.11}}}, "structure": {"cell": {"a": 5.299, "c": 14.06}, "sites": [["Zn", "6c", 0, 0, 0.1352], ["Sn", "6c", 0, 0, 0.3503], ["O", "18f", 0.0074, 0.3061, 0.2519]], "relaxed_in": "r²SCAN", "starting_structure": "a calculated one from the Materials Project"}, "ground_state": {"method": "r²SCAN", "program": "dft", "energy_above_hull_meV_per_atom": 55, "magnetic_order": "none"}, "notes_on_the_results": {"notes": ["The remaining notes are on the crystal's structure and ground state.", "Another structure of this formula, one from the Materials Project in space group R3c, lies 23 meV per atom below the crystal."]}, "run_times": {"this_property": ["r²SCAN single point with electric field gradients (10 atoms, 7×7×7 k-mesh): 6 s on 4 vCPUs (AMD EPYC)."]}}